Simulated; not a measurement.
{"formula": "NiV2O6", "space_group": "P-1", "property": "orbital make-up of the electronic states", "method": {"name": "r²SCAN+U (U = 2.4 eV on Ni and 1 eV on V), with Löwdin's projections of the states", "program": "our DFT code", "known_error": "In our tests on eleven compounds of Cr to Ni, VASP's U, which acts on other orbitals than our DFT code's, gave the d states 1 to 9 points more of the valence edge, in one made the lowest empty state another band's, and moved the d states' centre up by up to 0.4 eV and the anion's p down by up to 0.6 in the five where those were compared, while another choice of orbitals often changes a share by 10 to 60% of itself."}, "notes": ["Our DFT code projects the states on free atoms' orbitals, made orthogonal by Löwdin's method, and our own script averages over energy, so counts and shares are approximate.", "A shell's centre is the mean energy of the middle 80% of its filled states, over all its element's atoms, and its marks are the means around their 10% and 90% points. Its count includes its share of the bonds, so a formally empty shell has one too.", "What a shell has below the lowest energy that is counted, as in the 2s bands of N, O and F, is left out, so its count can be short.", "Energies are from the valence-band top, and states are counted down to −12 eV. A shell may have gaps between its marks, so its centre is a mean and needn't be a level. Weight in a distant band can pull a mark far out, and the centre too.", "The U lowers the filled states of the shell that it acts on and raises the empty ones, so these figures depend on its size.", "The shares of the highest filled and the lowest empty state are means over any states that are degenerate with them. Those within 0.3 eV can differ, since a flatter band nearby can outweigh that state.", "The rest of the states lies in shells that aren't named, such as most elements' outer s, or in no orbital, as between the atoms. Most metals' empty p shells aren't projected on, so their neighbours' counts and shares take in part of that weight.", "The remaining notes are on the crystal's structure and ground state.", "In our tests on oxides of divalent Mn or Ni, the gap in r²SCAN with a U was mostly too narrow, by up to 1.8 eV.", "r²SCAN+U can choose the wrong magnetic order, or give one to a crystal that really has none."], "caution": "The crystal's structure or ground state is in some doubt; see the notes after the results.", "values": {"filled_shells": {"Ni 3d": {"electrons_per_atom": 8.1, "centre_eV": -2.58, "lower_mark_eV": -5.3, "upper_mark_eV": -0.8}, "V 3d": {"electrons_per_atom": 2.9, "centre_eV": -3.66, "lower_mark_eV": -5.3, "upper_mark_eV": -1.5}, "O 2p": {"electrons_per_atom": 4.8, "centre_eV": -2.93, "lower_mark_eV": -5.2, "upper_mark_eV": -0.8}}, "shares_within_0.3_eV_of_the_valence_band_top_percent": {"O 2p": 70, "Ni 3d": 22, "V 3d": 6, "the rest": 2}, "shares_within_0.3_eV_of_the_conduction_band_bottom_percent": {"V 3d": 75, "O 2p": 16, "Ni 3d": 5, "the rest": 4}, "shares_of_the_highest_filled_state_percent": {"O 2p": 73, "Ni 3d": 20, "V 3d": 6, "the rest": 1}, "shares_of_the_lowest_empty_state_percent": {"V 3d": 80, "O 2p": 15, "Ni 3d": 1, "the rest": 4}, "other_spins_edge_below_the_valence_band_top_eV": 0.13, "other_spins_edge_above_the_conduction_band_bottom_eV": 0.03, "top_and_bottom_have_opposite_spins": false}, "structure": {"cell": {"a": 4.793, "b": 7.142, "c": 8.793, "alpha": 102.13, "beta": 90.19, "gamma": 94.42}, "sites": [["Ni", "1a", 0, 0, 0], ["Ni", "2i", 0.0082, 0.0132, 0.6671], ["V", "2i", 0.1176, 0.5828, 0.7632], ["V", "2i", 0.4527, 0.7151, 0.107], ["V", "2i", 0.4545, 0.7145, 0.4688], ["O", "2i", 0.1109, 0.8236, 0.8013], ["O", "2i", 0.1699, 0.8476, 0.1402], ["O", "2i", 0.1691, 0.8458, 0.4807], ["O", "2i", 0.2079, 0.5252, 0.2541], ["O", "2i", 0.2948, 0.5237, 0.5852], ["O", "2i", 0.2946, 0.526, 0.9225], ["O", "2i", 0.3442, 0.1662, 0.3914], ["O", "2i", 0.3458, 0.1648, 0.9912], ["O", "2i", 0.3655, 0.2114, 0.7002]], "relaxed_in": "r²SCAN+U (U = 2.4 eV on Ni and 1 eV on V)", "starting_structure": "a measured one from the Crystallography Open Database"}, "ground_state": {"method": "r²SCAN+U", "program": "our DFT code", "energy_above_hull_meV_per_atom": 0, "magnetic_order": "ferromagnetic", "kind_of_order_is_decided_in_this_method": false}, "notes_on_the_results": {"notes": ["The remaining notes are on the crystal's structure and ground state.", "The magnetic order is undecided, since the lowest states are too close to rank with confidence.", "The gap depends on the order: in r²SCAN+U and on the same k-points, another state, with opposed spins and no net moment, has a gap that is 0.09 eV wider."]}, "run_times": {"this_property": ["Our DFT code, r²SCAN+U single point with density of states (27 atoms, 72 k-points, 672-point k-mesh for the density of states, spin-polarised): 5.0 min on 16 vCPUs (Intel Xeon)."]}}